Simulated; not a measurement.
{"reaction": "CoCl3 → CoCl2 + Cl", "what": "Loss of Cl from cobalt trichloride as a radical, in the gas", "about": "Each species is calculated as one uncharged molecule in vacuum, in its lowest form found, whatever its form in a real solid, liquid or vapour. Molecules are chosen to fill series, and some have never been made.", "series": ["Loss of Cl from MCl3 as a radical, in the gas", "Loss of X from CoX3 as a radical, in the gas", "Loss of Cl from CoClₙ as a radical, in the gas"], "method": {"program": "The DFT code, in Gaussian basis sets, with all electrons and scalar relativity (X2C).", "structures": "Shapes, conformers and spins were searched with the learned potential OrbMol-v2. The lowest few of each spin were then relaxed in PBE0-D3(BJ), which also gave the harmonic vibrations. That used x2c-TZVPPall on C and H, and the energies' basis on other atoms.", "energies": "Single points on those structures, each with a search for lower electronic states, in x2c-TZVPPall (quadruple zeta from K on) with added diffuse functions, and with no counterpoise correction. Open shells are unrestricted, and so is a singlet where that lowers it. Each species has the spin that is lowest in ωB97M-V, which is the main method. ωB97M(2) is a double hybrid. Its second-order term can fail badly for a partly filled d shell, above all in the first row.", "CCSD(T)": "On restricted Hartree–Fock orbitals, in x2c-TZVPPall, plus MP2's change on going to x2c-QZVPPall with added diffuse functions. Hf to Hg instead have cc-pwCVTZ-PP and cc-pwCVQZ-PP, with core potentials. The valence is correlated, with any shells just under it, and the rest is frozen. It isn't extrapolated to a complete basis.", "thermal_terms": "An ideal gas at 1 bar, of rigid rotors with PBE0-D3(BJ)'s unscaled harmonic vibrations. The entropy of modes under about 100 cm⁻¹ is damped by Grimme's formula. Only one conformer counts, so entropies and free energies of floppy molecules are rough. All the methods share these terms, and the spin–orbit shift.", "charges_and_bond_orders": "Intrinsic charges and spin populations come from the DFT code's own form of intrinsic atomic orbitals, and bond orders are Wiberg–Mayer indices in similar orbitals.", "spin_orbit_coupling": "Only degenerate radicals' first-order lowering is counted, from their PBE0 orbitals, or for a free atom from the DFT code's built-in PBE atom."}, "check_against_measurements": "On 30 measured transition metals' bond enthalpies (nearly all to F, Cl or methyl, and none of them to Zr or Hf), ωB97M-V is off by a mean of 18 kJ/mol (4.8%), and passes the marks that were set beforehand. Its changes between like molecules are 23% off, and 47 of the 49 clear ones have the right sign. The other methods' mean errors are PBE0-D3(BJ) 3.7%, r²SCAN-D4 6.2%, ωB97M(2) 5.3%, CCSD(T) 3.8% on 25. CCSD(T)'s leaves out 1 case with a free Cu atom or opposed spins, withheld by a rule made after this check showed that such values can be far off.", "check_of_the_search": "Of 139 random reactions that were searched again, with 2.5 times the effort and other random starts, 0 of 263 species and 2 of 32 saddles came out over 4 kJ/mol lower. The largest fall in a barrier was 41 kJ/mol (13%). The reaction enthalpies moved by a mean of 0.1 kJ/mol (0.04%). That leaves out 1 whose repeat hadn't ended.", "doubts": ["Some of these results are doubtful; see the notes after them."], "products_less_reactants": {"enthalpy_at_298_K_kJ_per_mol": {"ωB97M-V": 156.4, "PBE0-D3(BJ)": 187.7, "r²SCAN-D4": 244.1, "ωB97M(2)": 188.1, "CCSD(T)": 181.1}, "agreement": "The 5 values agree on its sign. They span 88 kJ/mol, or 56% of ωB97M-V's.", "its_parts_kJ_per_mol": {"ωB97M-V electronic energy": 166.2, "spin–orbit shift": -9.8, "PBE0-D3(BJ) zero-point energy": -3.7, "heating to 298 K": 3.7}, "PBE0-D3(BJ)_entropy_at_298_K_J_per_mol_K": 112, "ωB97M-V_Gibbs_energy_at_1_bar_kJ_per_mol": {"298 K": 123, "500 K": 100, "700 K": 77}, "D3(BJ)_dispersion's_part_of_PBE0's_value_kJ_per_mol": 5.6}, "the_broken_bond_in_PBE0-D3(BJ)": {"ligand": "Cl", "distances_Å": {"Co–Cl": 2.083}, "bond_order": 0.8, "relaxed_force_constant_N_per_m": 258, "ligand's_intrinsic_charge_e": -0.46, "ligand's_Bader_charge_e": -0.45, "electronic_energy_to_part_the_unrelaxed_fragments_kJ_per_mol": 244, "their_relaxation_afterwards_kJ_per_mol": {"the rest": -46, "the ligand": 0}}, "ceilings_on_the_rate": {"method": "A rough ceiling, as no path was searched: the equilibrium constant, times the rate at which the two products would rejoin if every collision of hard spheres 5 Å across did so, and at most kT/h. A barrier to rejoining, a change of spin or the need to line up makes the real rate lower, perhaps by powers of ten. It's the forward rate alone, in the high-pressure limit, so a small molecule at a reactor's pressure can be far slower, and a surface far faster. The rates aren't checked against measurements, and an error of 10 kJ/mol changes one 8-fold at 300 °C. The methods share their entropies, whose error can be tenfold too, and isn't in the spread.", "200 °C": {"log10_of_the_rate_per_s": {"ωB97M-V": -1.5, "PBE0-D3(BJ)": -5.0, "r²SCAN-D4": -11.2, "ωB97M(2)": -5.0, "CCSD(T)": -4.3}, "spread_across_methods_in_powers_of_ten": 9.7, "in_ωB97M-V": {"set_by": "the products' parting", "ΔH_kJ_per_mol": 158, "log10_of_the_prefactor_of_exp(−ΔH/RT)_per_s": 15.9}}, "300 °C": {"log10_of_the_rate_per_s": {"ωB97M-V": 1.5, "PBE0-D3(BJ)": -1.4, "r²SCAN-D4": -6.5, "ωB97M(2)": -1.4, "CCSD(T)": -0.8}, "spread_across_methods_in_powers_of_ten": 8.0, "in_ωB97M-V": {"set_by": "the products' parting", "ΔH_kJ_per_mol": 159, "log10_of_the_prefactor_of_exp(−ΔH/RT)_per_s": 16.0}}, "400 °C": {"log10_of_the_rate_per_s": {"ωB97M-V": 3.6, "PBE0-D3(BJ)": 1.2, "r²SCAN-D4": -3.2, "ωB97M(2)": 1.1, "CCSD(T)": 1.7}, "spread_across_methods_in_powers_of_ten": 6.8, "in_ωB97M-V": {"set_by": "the products' parting", "ΔH_kJ_per_mol": 160, "log10_of_the_prefactor_of_exp(−ΔH/RT)_per_s": 16.0}}}, "species": [{"species": "CoCl3", "name": "cobalt trichloride", "formula": "Cl3Co", "spin": "quintet", "⟨S²⟩_in_ωB97M-V": 6.017, "spins_tried": ["singlet", "triplet", "quintet"], "electronic_energies_of_other_low_spins_over_this_one_kJ_per_mol": {"broken-symmetry triplet (a mixture of spins, with ⟨S²⟩ = 2.37 in ωB97M-V)": {"ωB97M-V": 85.1, "PBE0-D3(BJ)": 80.9, "r²SCAN-D4": 72.8, "ωB97M(2)": 79.8}}, "starts_relaxed": {"by the learned potential": 42, "by DFT, until clearly higher": 15}, "in_PBE0-D3(BJ)": {"bonds_to_the_centre": [{"ligand": "Cl", "count": 3, "distances_Å": {"Co–Cl": 2.083}, "bond_order": 0.8, "relaxed_force_constant_N_per_m": 258, "ligand's_intrinsic_charge_e": -0.46}], "angles_degrees": {"Cl–Co–Cl": [120]}, "centre's_charge_e": {"intrinsic": 1.36, "Bader": 1.36}, "centre's_intrinsic_spin_population": 2.89, "dipole_moment_D": 0.0, "highest_filled_level_eV": -9.21, "orbital_gap_eV": 4.16, "zero_point_energy_kJ_per_mol": 9.9, "entropy_at_298_K_J_per_mol_K": 339, "strongest_harmonic_infrared_bands_[cm⁻¹,km/mol]": [[113, 8], [473, 206]], "atoms_Å": "Co 0.000 0.000 0.000; Cl 0.429 1.232 -1.623; Cl 1.460 -0.378 1.436; Cl -1.889 -0.858 0.186"}}, {"species": "CoCl2", "name": "cobalt dichloride", "formula": "Cl2Co", "spin": "quartet", "⟨S²⟩_in_ωB97M-V": 3.762, "spins_tried": ["doublet", "quartet"], "starts_relaxed": {"by the learned potential": 14, "by DFT, until clearly higher": 7}, "in_PBE0-D3(BJ)": {"bonds_to_the_centre": [{"ligand": "Cl", "count": 2, "distances_Å": {"Co–Cl": 2.078}, "bond_order": 0.7, "relaxed_force_constant_N_per_m": 259, "ligand's_intrinsic_charge_e": -0.57}], "angles_degrees": {"Cl–Co–Cl": [180]}, "centre's_charge_e": {"intrinsic": 1.14, "Bader": 1.13}, "centre's_intrinsic_spin_population": 2.72, "dipole_moment_D": 0.0, "highest_filled_level_eV": -8.91, "orbital_gap_eV": 5.1, "zero_point_energy_kJ_per_mol": 6.2, "entropy_at_298_K_J_per_mol_K": 286, "strongest_harmonic_infrared_bands_[cm⁻¹,km/mol]": [[517, 136]], "atoms_Å": "Co 0.000 0.000 0.000; Cl 1.914 -0.269 0.765; Cl -1.914 0.269 -0.765"}}, {"species": "Cl", "name": "chlorine atom", "formula": "Cl", "smiles": "[Cl]", "spin": "doublet", "⟨S²⟩_in_ωB97M-V": 0.752}], "notes_on_the_results": {"doubts": ["CCSD(T) is unsure for CoCl3, whose T1 diagnostic is 0.059."]}, "run_times": ["search over shapes, conformers and spins, with the learned potential OrbMol-v2, 2 runs (3 to 4 atoms): 10 to 45 s each on 4 vCPUs (AMD EPYC).", "PBE0-D3(BJ) relaxations and vibrations, in the DFT code, 3 runs (1 to 4 atoms): 5 to 2,599 s each on 4 vCPUs (AMD EPYC, Intel Xeon).", "single points in four functionals, with PBE0's charges and bond orders, in the DFT code, 4 runs (1 to 4 atoms): 7 to 168 s each on 4 vCPUs (AMD EPYC, Intel Xeon).", "CCSD(T) in a triple-zeta basis, and MP2 in a quadruple-zeta one, in the DFT code (4 atoms): 280 s on 8 vCPUs (AMD EPYC).", "CCSD(T) in a triple-zeta basis, and MP2 in a quadruple-zeta one, in the DFT code, 2 runs (1 to 3 atoms): 4 to 91 s each on 4 vCPUs (AMD EPYC).", "PBE0-D3(BJ) single points of the two unrelaxed fragments, in the DFT code (3 atoms): 11 s on 4 vCPUs (AMD EPYC)."]}